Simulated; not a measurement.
{"material": "amorphous Si₅₀H₂₇N₁₃B₁₀ at 1.971 g/cm³", "nominal_atomic_percent": {"B": 10.0, "H": 27.0, "N": 13.0, "Si": 50.0}, "how_its_cells_were_made": "Learned potentials (NEPs) cooled 6 melts of about 123 atoms (starting temperature 2700 to 3400 K) at 6.3 to 25 K/ps, at the stated density. Of several coolings of each, the amorphous one of lowest energy was annealed by the learned potential PET-MAD. The amorphous ones were 6 from NEP89. VASP, in r²SCAN+rVV10 without spin, then relaxed each glass's atoms at 0 K. Springs hindered gas molecules from forming while it was hot. The density is an input. So fast a quench leaves far more dangling bonds than a real film has, and the composition may really crystallise or unmix.", "cell": "Number 4 of 6. One cell's values scatter about the glass's.", "atoms_in_the_cell": {"B": 12, "H": 32, "N": 16, "Si": 60}, "structure": {"method": "A learned potential's quench, last relaxed in r²SCAN+rVV10 by our DFT code.", "cubic_cell_side_angstrom": 12.039, "positions_angstrom": {"B": [[1.48, 7.53, 9.83], [0.82, 4.02, 9.14], [11.03, 3.96, 11.76], [8.76, 0.24, 11.66], [11.17, 8.86, 3.04], [10.32, 6.73, 6.03], [10.42, 1.78, 0.74], [8.97, 8.4, 8.92], [7.68, 9.64, 2.21], [10.08, 9.61, 1.67], [6.72, 1.32, 1.52], [3.5, 6.63, 3.7]], "H": [[11.05, 1.36, 9.44], [9.91, 6.01, 2.09], [3.77, 3.92, 2.35], [10.66, 6.0, 9.46], [10.68, 10.67, 9.94], [1.13, 1.98, 0.4], [9.34, 8.09, 10.04], [8.82, 3.89, 1.73], [10.03, 8.5, 2.5], [2.42, 3.95, 0.51], [7.31, 3.99, 10.19], [7.96, 11.4, 11.88], [1.29, 11.93, 11.59], [4.33, 7.71, 9.22], [6.68, 9.18, 10.38], [6.49, 6.5, 0.2], [1.71, 4.79, 9.39], [8.06, 7.33, 8.79], [0.65, 6.69, 10.05], [0.35, 5.4, 2.34], [10.01, 7.26, 4.98], [10.92, 9.08, 4.19], [7.77, 8.43, 2.03], [10.11, 9.06, 0.6], [10.94, 2.14, 1.75], [0.5, 0.5, 2.19], [2.11, 4.35, 3.63], [11.5, 4.31, 0.75], [6.98, 1.99, 0.56], [5.07, 9.09, 11.57], [8.88, 4.03, 9.5], [3.8, 3.71, 10.44]], "N": [[11.44, 10.18, 2.13], [5.42, 0.84, 1.77], [6.32, 10.06, 2.47], [4.77, 5.99, 3.65], [2.66, 6.65, 2.53], [1.04, 6.35, 4.71], [5.16, 11.73, 4.47], [10.29, 0.33, 3.51], [8.63, 0.91, 10.39], [8.86, 10.38, 2.08], [7.72, 0.94, 2.5], [9.69, 0.55, 0.67], [10.47, 2.64, 11.65], [9.76, 3.58, 9.24], [0.22, 7.99, 2.54], [2.08, 10.17, 2.52]], "Si": [[2.73, 2.08, 5.27], [3.55, 7.36, 1.22], [9.98, 3.51, 7.39], [0.24, 3.89, 7.21], [9.13, 0.02, 2.24], [9.89, 1.74, 4.55], [4.0, 2.35, 9.3], [1.97, 9.23, 6.34], [1.49, 3.02, 3.41], [11.82, 5.49, 5.55], [7.25, 0.11, 9.54], [3.21, 6.68, 9.17], [5.03, 0.72, 10.55], [6.03, 9.51, 7.23], [8.93, 5.38, 6.45], [5.05, 4.65, 2.53], [11.83, 11.63, 3.13], [7.38, 9.73, 9.18], [3.77, 9.82, 11.49], [0.99, 6.55, 3.0], [1.46, 0.05, 10.1], [2.24, 2.61, 1.15], [5.26, 11.43, 2.76], [6.2, 3.58, 4.23], [11.17, 4.69, 9.93], [5.47, 8.55, 2.61], [6.15, 6.95, 4.26], [3.55, 11.2, 9.55], [5.66, 7.27, 6.59], [1.02, 1.69, 6.86], [4.42, 3.73, 5.93], [1.73, 10.7, 4.26], [7.83, 5.23, 4.4], [0.58, 8.72, 8.34], [9.93, 2.03, 10.12], [9.91, 10.14, 6.46], [3.83, 10.55, 7.21], [4.46, 5.14, 10.4], [11.26, 12.0, 7.05], [7.06, 1.08, 7.4], [9.49, 4.74, 2.76], [2.48, 7.11, 5.39], [10.46, 8.13, 7.48], [1.63, 2.18, 9.12], [7.6, 1.7, 4.07], [3.97, 0.98, 0.73], [7.34, 6.24, 7.85], [3.59, 11.95, 5.23], [0.9, 9.25, 1.62], [6.37, 4.62, 9.19], [6.67, 0.01, 5.35], [5.2, 5.8, 0.49], [2.01, 8.38, 11.66], [5.64, 2.94, 7.73], [11.22, 3.67, 4.01], [7.77, 10.05, 5.65], [11.86, 10.83, 9.03], [3.73, 5.9, 6.92], [3.37, 10.86, 1.56], [9.4, 1.37, 6.82]]}}, "density": {"method": "It's an input.", "g_per_cm3": 1.97}, "pressure": {"method": "The static pressure at that density, in r²SCAN+rVV10 by our DFT code.", "known_error": "It was within 1.5 GPa of VASP's in 19 films. It depends on the quench, and isn't a prediction of a deposited film's stress.", "gpa": -0.6}, "thermal_conductivity": {"method": "Calculated by the harmonic theory of Allen and Feldman, in r²SCAN+rVV10 without spin, by our plane-wave PAW DFT code. That relaxed the cell's atoms again at its volume, to 0.003 eV/Å, and found its force constants by perturbation theory, at 500 eV and the k-point (¼, ¼, ¼). They were interpolated to 4×4×4 wavevectors, with the long-ranged forces of the Born charges. A mode's diffusivity sums its couplings to the others by the heat flux, and we gave that sum's delta function a Gaussian's standard deviation of 1.3 meV, which is four spacings of the lower half of the modes. The modes have Bose–Einstein statistics, and the structure is frozen at every temperature. Anharmonicity, the long free paths of sound waves, any electrons' heat and a film's interfaces are left out.", "known_error": "It failed its check, and can read far too low. For 17 films of silicon nitride, silicon and carbon at room temperature, it gave a median 0.7 of the measured value, and 0.4 to 1.0 for eight in ten. It told them apart no better than one constant does. Hydrogenated silicon came out at a third of the measured value, and a bulk diamond-like carbon at under a tenth. Three carbon films read 0.8 to 1.5 at room temperature, and 0.4 to 0.9 at 100 K.", "cautions": ["Some of these results are doubtful; see the notes after them."], "at_300_k_w_per_m_k": 0.582, "along_x_y_and_z_at_300_k_w_per_m_k": [0.684, 0.535, 0.527], "by_temperature_w_per_m_k": {"100 K": 0.341, "150 K": 0.45, "200 K": 0.515, "250 K": 0.555, "300 K": 0.582, "400 K": 0.613, "500 K": 0.629, "600 K": 0.639}, "notes_on_the_results": {"cautions": ["In this cell, halving or doubling the Gaussian changes the value at 100 K by 12%."]}}, "dielectric_response": {"method": "Perturbation theory in r²SCAN+rVV10 by our DFT code, on a shifted 2×2×2 mesh, with the ions' part from the harmonic modes at Γ. One soft mode can dominate that part in a cell.", "known_error": "These weren't checked against measurements, and defect levels in a quenched cell's gap can inflate them. In 16 cells the electronic constant was a median 7% above that of a method in VASP, and the static one 11%.", "electronic_dielectric_constant": 9.58, "static_dielectric_constant": 11.8, "mean_born_charges_e": {"B": 0.78, "H": -0.51, "N": -2.76, "Si": 0.85}}, "run_times": ["r²SCAN+rVV10 relaxation, perturbation theory with a field and Allen–Feldman sums in our DFT code (120 atoms): 1,456 s on 16 vCPUs (AMD EPYC)."]}